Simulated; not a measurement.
{"formula": "Ta2Mo4Ga3C3", "space_group": "C2/c", "property": "relaxed structure and formation energy", "method": {"name": "r²SCAN", "program": "dft", "known_error": "On alloys and other crystals with few anions or none in our tests, it missed measured formation enthalpies by 0.05 eV per atom and volumes by 1.5% on average. Its competing phases and elements may have used any of our builds. Put on one zero, their energies agreed within 0.13 meV per atom in nine of ten, but about one magnetic run in fifty ended in another state."}, "notes": ["A learned potential took the relaxation's first steps, and DFT finished it. No distortion of lower symmetry was looked for, except any that an order of spins or orbitals brings, so the crystal may be unstable against one.", "The values with spin–orbit coupling rest on a further run, with no atom moved. All the others leave it out.", "The hull is built from a list of measured and predicted phases of these elements, in the same method. Most of those were relaxed by a learned potential and then loosely by DFT, which in a few left the potential's cell as it was.", "In our tests the cohesive energies of 22 transition metals missed by 0.4 eV per atom on average, and a compound carries its elements' errors in proportion.", "The states at the Fermi level are averaged over about 0.1 eV.", "A label such as Mo1 counts that element's sites, in the structure's order.", "The formation energy is relative to bcc Ta, bcc Mo, α-Ga and graphite.", "Our list of phases has no other structure of this formula, so none was compared."], "values": {"formation_energy_eV_per_atom": -0.28, "energy_above_hull_meV_per_atom": 68, "cohesive_energy_eV_per_atom": 6.1, "band_gap_eV": 0.0, "states_at_fermi_level_per_eV_per_atom": 0.62, "unenhanced_sommerfeld_coefficient_mJ_per_K2_per_mol_of_atoms": 1.45, "density_g_per_cm3": 10.11, "volume_Å3_per_atom": 13.56, "magnetic_order": "none", "formation_energy_with_spin_orbit_eV_per_atom": -0.278, "band_gap_with_spin_orbit_eV": 0.0, "states_at_fermi_level_with_spin_orbit_per_eV_per_atom": 0.61, "dimensions_of_bonding": 3, "is_polar": false, "nearest_neighbours_Å": {"Mo–C": 2.12, "Ta–C": 2.15, "Mo–Ga": 2.74}, "neighbours": {"Ta": "3 C (2 at 2.15 and 1 at 2.16 Å), 3 Ga (1 at 2.80 and 2 at 2.81 Å), 8 Mo at 2.98 to 3.14 Å and 1 Ta at 3.08 Å", "Mo1 and Mo2": "3 C at 2.12 to 2.13 Å, 3 Ga at 2.74 to 2.75 Å, 5 Mo at 2.86 to 3.14 Å and 4 Ta at 2.98 to 3.14 Å", "Ga1": "4 Mo at 2.74 Å, 2 Ta at 2.80 Å and 4 Ga at 2.97 Å", "Ga2": "4 Mo at 2.75 Å, 2 Ta at 2.81 Å and 6 Ga (4 at 2.97 to 2.98 and 2 at 3.34 to 3.35 Å)", "C1 and C2": "4 Mo at 2.12 to 2.13 Å and 2 Ta at 2.15 to 2.16 Å [CMo₄Ta₂ octahedron, angles 85 to 95°]"}, "lowest_mixture_of_other_formulas": [{"formula": "TaC", "space_group": "Fm-3m", "share_of_atoms": 0.333, "formation_energy_eV_per_atom": -0.688, "structure_is_from": "the Materials Project"}, {"formula": "MoGa2", "space_group": "Cmcm", "share_of_atoms": 0.3, "formation_energy_eV_per_atom": -0.184, "structure_is_from": "Alexandria"}, {"formula": "Mo3Ga", "space_group": "Pm-3n", "share_of_atoms": 0.2, "formation_energy_eV_per_atom": -0.187, "structure_is_from": "the Materials Project"}, {"formula": "MoC", "space_group": "P-6m2", "share_of_atoms": 0.167, "formation_energy_eV_per_atom": -0.159, "structure_is_from": "the Materials Project"}], "energy_above_that_mixture_meV_per_atom": 68}, "structure": {"cell": {"a": 9.264, "b": 5.361, "c": 13.462, "beta": 103.17}, "sites": [["Ta", "8f", 0.0539, 0.0853, 0.9054], ["Mo", "8f", 0.1126, 0.4221, 0.0862], ["Mo", "8f", 0.2183, 0.4138, 0.4136], ["Ga", "4e", 0, 0.5563, 0.25], ["Ga", "8f", 0.1798, 0.0974, 0.2488], ["C", "4c", 0.25, 0.25, 0], ["C", "8f", 0.0806, 0.2426, 0.4998]], "relaxed_in": "r²SCAN", "before_relaxation": {"source": "a calculated one from the Open Quantum Materials Database", "space_group": "C2/c", "cell": {"a": 9.309, "b": 5.385, "c": 13.577, "beta": 103.17}, "sites": [["Ta", "8f", 0.0543, 0.0853, 0.9062], ["Mo", "8f", 0.1126, 0.4222, 0.0861], ["Mo", "8f", 0.2184, 0.4135, 0.4137], ["Ga", "4e", 0, 0.557, 0.25], ["Ga", "8f", 0.1789, 0.0955, 0.2489], ["C", "4c", 0.25, 0.25, 0], ["C", "8f", 0.0808, 0.2433, 0.4998]]}}, "notes_on_the_results": {"notes": ["Through its 3 C, Ta shares edges with 1 Ta and 2 Mo, and corners with 1 Ta (Ta–C–Ta 180°) and 8 Mo. Through its 3 C, each Mo shares edges with 1 Ta and 2 Mo, and corners with 4 Ta and 5 Mo (Mo–C–Mo 92 to 180°). That count leaves out Ga.", "No lower state came from starting with parallel or opposed spins."]}, "run_times": {"relaxation_and_ground_state": ["The learned potential PET-MAD, first guess at the structure, which DFT may not use (24 atoms): 11 s on 4 vCPUs (Intel Xeon).", "r²SCAN single point, 13 runs: from 7 s (24 atoms, 96 k-points, light settings) to 79 s (48 atoms, 48 k-points, spin-polarised, light settings) on 16 vCPUs, summing to 5.6 min.", "r²SCAN relaxation (24 atoms, 120 k-points, 6 steps): 29 s on 16 vCPUs (Intel Xeon).", "r²SCAN single point with band energies (24 atoms, 144 k-points, bands at 219 k-points): 52 s on 16 vCPUs (Intel Xeon).", "r²SCAN single point with density of states (24 atoms, 72 k-points, 576-point k-mesh for the density of states): 37 s on 16 vCPUs (Intel Xeon).", "r²SCAN+SOC single point with density of states (24 atoms, 72 k-points, 576-point k-mesh for the density of states): 1.9 min on 16 vCPUs (Intel Xeon).", "Together these used 2.5 vCPU-hours."]}}